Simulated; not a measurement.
{"material": "Al(111) on TiSi₂(010) (C49 structure)", "family": "metal films on silicides and a germanide", "design": {"metal": "Al(111)", "substrate": "C49-TiSi2(010)"}, "interface": "Al(111) on TiSi₂(010) (C49 structure)", "metal_structure": "fcc", "model": "A clean film on a clean face, at 0 K. It is strained to a common cell with at least six of its atoms to a layer, and never to a smaller one or a multiple of that, even where the two lattices match, so it usually meets the face at many different sites. The work of adhesion is the work to part them, or twice the metal's surface energy if that is less. The contact angle follows from it by the Young–Dupré equation.", "method": "r²SCAN+rVV10 with PAW at 450 eV, in the DFT code. The learned potential PET-MAD searched for the face's reconstruction and the film's placing, and DFT relaxed the lowest that it found, with the ceramic's lower half held and the film's outer layers rigid. There is no dipole correction. Each material's crystal and surface energy, and an insulator's band edges, were calculated once beforehand, and aren't among this design's timed runs.", "check_against_measurements": {"summary": "No measurement of wetting was found for these crystals, so the values are unchecked. On insulating oxides and halides, the same method's changes were 0.73 J/m² off, against 0.84 for predicting none.", "properties": {}}, "work_of_adhesion_J_per_m2": 2.06, "work_to_part_J_per_m2": 2.66, "work_to_part_before_sides_relax_J_per_m2": 2.86, "work_to_part_by_PET_MAD_J_per_m2": 2.25, "given_back_as_sides_relax_J_per_m2": {"film": 0.13, "ceramic": 0.08}, "contact_angle_degrees": 0, "metal_surface_energy_J_per_m2": 1.03, "ceramic_surface_energy_mean_of_both_faces_J_per_m2": 2.02, "first_layer_above_highest_ceramic_atom_angstrom": 1.91, "first_layer_to_nearest_ceramic_atom": {"Al–Si": {"least_angstrom": 2.46, "mean_angstrom": 2.51, "film_atoms": 9, "film_atoms_near_the_least": 9, "near_means_within_angstrom": 0.35}, "Al–Ti": {"least_angstrom": 2.91, "mean_angstrom": 2.96, "film_atoms": 9, "film_atoms_near_the_least": 9, "near_means_within_angstrom": 0.35}}, "in_the_top_angstrom_of_a_cell_of_the_bare_face": "1 Si and 1 Ti", "area_angstrom2": 62.7, "film_principal_strains": [0.026, -0.0144], "angle_as_laid_between_film_shortest_in_plane_bond_and_face_shortest_repeat_degrees": 16.1, "k_mesh": [5, 2, 1], "crystals": ["TiSi₂ is indexed in Cmcm, with a = 3.521 Å, b = 13.469 Å, c = 3.562 Å, as DFT relaxed it. It started from the Materials Project's entry mp-1077503, which PET-MAD relaxed first."], "structure_relaxed_by_PET_MAD": {"cell_angstrom": [[3.521, 3.562, 0.0], [-10.564, 7.125, 0.0], [0.0, 0.0, 31.724]], "elements": ["Si", "Si", "Si", "Si", "Si", "Ti", "Ti", "Ti", "Ti", "Ti", "Si", "Si", "Si", "Si", "Si", "Si", "Si", "Si", "Si", "Si", "Ti", "Ti", "Ti", "Ti", "Ti", "Si", "Si", "Si", "Si", "Si", "Si", "Si", "Si", "Si", "Si", "Ti", "Ti", "Ti", "Ti", "Ti", "Si", "Si", "Si", "Si", "Si", "Si", "Si", "Si", "Si", "Si", "Ti", "Ti", "Ti", "Ti", "Ti", "Si", "Si", "Si", "Si", "Si", "Al", "Al", "Al", "Al", "Al", "Al", "Al", "Al", "Al", "Al", "Al", "Al", "Al", "Al", "Al", "Al", "Al", "Al", "Al", "Al", "Al", "Al", "Al", "Al", "Al", "Al", "Al", "Al", "Al", "Al", "Al", "Al", "Al", "Al", "Al", "Al"], "positions_angstrom": [[-7.048, 8.01, 5.5], [-3.527, 4.448, 5.5], [-3.527, 8.01, 5.5], [-0.005, 0.886, 5.5], [-0.005, 4.448, 5.5], [-8.808, 6.23, 5.985], [-1.765, 6.23, 5.985], [-5.286, 6.23, 5.985], [1.756, 2.667, 5.985], [-1.765, 2.667, 5.985], [-5.285, 8.013, 7.952], [-1.764, 4.451, 7.952], [-5.285, 4.451, 7.952], [-8.806, 8.013, 7.952], [1.758, 4.451, 7.952], [-7.046, 9.795, 7.958], [-3.524, 6.232, 7.958], [-7.046, 6.232, 7.958], [-0.003, 2.67, 7.958], [-3.524, 2.67, 7.958], [-7.044, 8.015, 9.954], [-3.522, 4.452, 9.954], [-3.522, 8.015, 9.954], [-0.001, 0.89, 9.954], [-0.001, 4.452, 9.954], [-8.804, 6.234, 10.545], [-1.761, 6.234, 10.545], [-5.282, 6.234, 10.545], [1.761, 2.672, 10.545], [-1.761, 2.672, 10.545], [-5.285, 8.014, 12.128], [-1.758, 4.451, 12.13], [-5.283, 4.453, 12.129], [-8.8, 8.015, 12.131], [1.76, 4.45, 12.127], [-7.038, 9.799, 12.752], [-3.52, 6.234, 12.737], [-7.047, 6.231, 12.75], [0.001, 2.664, 12.748], [-3.519, 2.671, 12.736], [-7.039, 8.017, 14.73], [-3.52, 4.454, 14.717], [-3.523, 8.012, 14.729], [-0.002, 0.892, 14.743], [-0.001, 4.456, 14.717], [-8.803, 6.234, 14.764], [-1.76, 6.237, 14.737], [-5.28, 6.234, 14.737], [1.76, 2.676, 14.746], [-1.766, 2.67, 14.745], [-5.295, 7.961, 16.743], [-1.745, 4.451, 16.704], [-5.276, 4.471, 16.711], [-8.77, 8.051, 16.734], [1.714, 4.437, 16.742], [-6.997, 9.84, 17.363], [-3.465, 6.224, 17.37], [-7.081, 6.205, 17.304], [-0.029, 2.636, 17.303], [-3.533, 2.72, 17.378], [-3.411, 11.574, 19.218], [-4.213, 8.6, 19.401], [-8.816, 9.924, 19.23], [-6.055, 10.82, 19.455], [-10.805, 11.715, 19.228], [-8.25, 12.675, 19.396], [-12.539, 13.926, 19.332], [-10.031, 14.956, 19.307], [-12.187, 16.706, 19.237], [-5.672, 9.225, 21.629], [-2.941, 10.034, 21.611], [-7.633, 11.211, 21.631], [-4.864, 12.031, 21.633], [-9.616, 13.206, 21.617], [-6.838, 13.975, 21.612], [-11.536, 15.192, 21.608], [-12.303, 12.399, 21.605], [-14.262, 14.346, 21.62], [-4.526, 10.405, 23.921], [-5.308, 7.634, 23.921], [-6.482, 12.384, 23.921], [-7.265, 9.614, 23.921], [-8.439, 14.363, 23.921], [-9.221, 11.593, 23.921], [-10.395, 16.342, 23.921], [-11.177, 13.572, 23.921], [-13.134, 15.551, 23.921], [-3.352, 11.592, 26.224], [-4.135, 8.822, 26.224], [-8.83, 10.009, 26.224], [-6.091, 10.801, 26.224], [-10.786, 11.988, 26.224], [-8.047, 12.78, 26.224], [-12.742, 13.968, 26.224], [-10.004, 14.759, 26.224], [-11.96, 16.738, 26.224]]}, "structure_relaxed_by_DFT": {"cell_angstrom": [[3.521, 3.562, 0.0], [-10.564, 7.125, 0.0], [0.0, 0.0, 31.724]], "elements": ["Si", "Si", "Si", "Si", "Si", "Ti", "Ti", "Ti", "Ti", "Ti", "Si", "Si", "Si", "Si", "Si", "Si", "Si", "Si", "Si", "Si", "Ti", "Ti", "Ti", "Ti", "Ti", "Si", "Si", "Si", "Si", "Si", "Si", "Si", "Si", "Si", "Si", "Ti", "Ti", "Ti", "Ti", "Ti", "Si", "Si", "Si", "Si", "Si", "Si", "Si", "Si", "Si", "Si", "Ti", "Ti", "Ti", "Ti", "Ti", "Si", "Si", "Si", "Si", "Si", "Al", "Al", "Al", "Al", "Al", "Al", "Al", "Al", "Al", "Al", "Al", "Al", "Al", "Al", "Al", "Al", "Al", "Al", "Al", "Al", "Al", "Al", "Al", "Al", "Al", "Al", "Al", "Al", "Al", "Al", "Al", "Al", "Al", "Al", "Al", "Al"], "positions_angstrom": [[-7.048, 8.01, 5.5], [-3.527, 4.448, 5.5], [-3.527, 8.01, 5.5], [-0.005, 0.886, 5.5], [-0.005, 4.448, 5.5], [-8.808, 6.23, 5.985], [-1.765, 6.23, 5.985], [-5.286, 6.23, 5.985], [1.756, 2.667, 5.985], [-1.765, 2.667, 5.985], [-5.285, 8.013, 7.952], [-1.764, 4.451, 7.952], [-5.285, 4.451, 7.952], [-8.806, 8.013, 7.952], [1.758, 4.451, 7.952], [-7.046, 9.795, 7.958], [-3.524, 6.232, 7.958], [-7.046, 6.232, 7.958], [-0.003, 2.67, 7.958], [-3.524, 2.67, 7.958], [-7.044, 8.015, 9.954], [-3.522, 4.452, 9.954], [-3.522, 8.015, 9.954], [-0.001, 0.89, 9.954], [-0.001, 4.452, 9.954], [-8.804, 6.234, 10.545], [-1.761, 6.234, 10.545], [-5.282, 6.234, 10.545], [1.761, 2.672, 10.545], [-1.761, 2.672, 10.545], [-5.281, 8.017, 12.131], [-1.759, 4.454, 12.134], [-5.28, 4.455, 12.134], [-8.802, 8.017, 12.135], [1.764, 4.453, 12.131], [-7.039, 9.8, 12.71], [-3.52, 6.24, 12.698], [-7.042, 6.237, 12.706], [0.003, 2.673, 12.705], [-3.517, 2.673, 12.695], [-7.035, 8.02, 14.712], [-3.515, 4.459, 14.701], [-3.516, 8.019, 14.711], [0.004, 0.898, 14.72], [0.005, 4.459, 14.7], [-8.798, 6.24, 14.73], [-1.754, 6.242, 14.712], [-5.277, 6.241, 14.713], [1.765, 2.68, 14.721], [-1.76, 2.677, 14.716], [-5.287, 7.978, 16.693], [-1.742, 4.46, 16.648], [-5.267, 4.479, 16.655], [-8.77, 8.055, 16.678], [1.723, 4.452, 16.688], [-6.988, 9.851, 17.334], [-3.46, 6.241, 17.35], [-7.074, 6.217, 17.338], [-0.019, 2.647, 17.327], [-3.521, 2.724, 17.361], [-3.406, 11.592, 19.18], [-4.216, 8.603, 19.392], [-8.804, 9.939, 19.188], [-6.048, 10.84, 19.411], [-10.814, 11.722, 19.19], [-8.268, 12.69, 19.374], [-12.536, 13.937, 19.294], [-10.034, 14.97, 19.267], [-12.19, 16.709, 19.19], [-5.675, 9.233, 21.634], [-2.942, 10.02, 21.622], [-7.635, 11.212, 21.628], [-4.877, 12.015, 21.636], [-9.613, 13.196, 21.633], [-6.849, 13.97, 21.619], [-11.537, 15.181, 21.621], [-12.31, 12.402, 21.622], [-14.268, 14.353, 21.632], [-4.539, 10.385, 23.93], [-5.321, 7.614, 23.93], [-6.495, 12.364, 23.93], [-7.278, 9.593, 23.93], [-8.452, 14.343, 23.93], [-9.234, 11.572, 23.93], [-10.408, 16.322, 23.93], [-11.19, 13.551, 23.93], [-13.147, 15.53, 23.93], [-3.365, 11.572, 26.234], [-4.148, 8.801, 26.234], [-8.843, 9.989, 26.234], [-6.104, 10.78, 26.234], [-10.799, 11.968, 26.234], [-8.06, 12.76, 26.234], [-12.755, 13.947, 26.234], [-10.016, 14.739, 26.234], [-11.973, 16.718, 26.234]]}, "work_of_adhesion_is_capped": "The calculated work to part is larger than the metal's own work of cohesion, so the work of adhesion is the latter. The work to part is the interface's, and a margin of under about 0.1 J/m² doesn't settle which would break first.", "run_times": ["search of a film's placings with PET-MAD (96 atoms): 62 s on 16 vCPUs (AMD EPYC).", "r²SCAN+rVV10 relaxation of a slab, 5 runs (36 to 96 atoms): 27 to 158 s each on 16 vCPUs (AMD EPYC, Intel Xeon)."]}